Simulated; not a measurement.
{"formula": "Hf2ZrAu4Sn4", "space_group": "I-42m", "property": "Bader charges", "method": {"name": "r²SCAN, with Bader's analysis of the density", "program": "our DFT code", "known_error": "In our tests on over 100 crystals, our DFT code's and VASP's mean charges of an element differed by 0.01 e in the median, and by about 0.3 e at most, in perchlorates, where our DFT code's match a calculation with all the electrons."}, "notes": ["Sites are numbered by element in the order of the structure's list, and are given only where an element's atoms differ by 0.05 e or more.", "A Bader charge is not an oxidation state: in a salt it's usually smaller, and in an alloy it also counts how the atoms share the space.", "Our own script averages the atoms' charges, and gives any maximum of the density on a bond between two like atoms of a non-metal or metalloid to those atoms.", "The values leave out spin–orbit coupling.", "The remaining notes are on the crystal's structure and ground state.", "In an intermetallic compound, boride, carbide or silicide of a transition metal, the gap in r²SCAN can be too wide as well as too narrow."], "structure": {"cell": {"a": 6.439, "c": 12.78}, "sites": [["Hf", "4d", 0, 0.5, 0.25], ["Zr", "2a", 0, 0, 0], ["Au", "8i", 0.2393, 0.2393, 0.129], ["Sn", "4c", 0, 0.5, 0], ["Sn", "4e", 0, 0, 0.2655]], "relaxed_in": "r²SCAN", "starting_structure": "a calculated one from the Open Quantum Materials Database"}, "values": {"mean_charges_e": {"Hf": 1.77, "Zr": 1.72, "Au": -1.53, "Sn": 0.21}, "charges_of_unlike_sites_e": {"Sn1": 0.17, "Sn2": 0.25}, "mean_basin_volumes_Å3": {"Hf": 15.5, "Zr": 15.4, "Au": 28.7, "Sn": 25.9}}, "ground_state": {"method": "r²SCAN", "program": "our DFT code", "energy_above_hull_meV_per_atom": 2, "magnetic_order": "none"}, "run_times": {"this_property": ["Our DFT code, r²SCAN single point with Bader charges (11 atoms, 147 k-points): 28 s on 4 vCPUs (AMD EPYC)."]}}